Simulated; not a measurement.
{"formula": "KGaPo2", "space_group": "I4/mcm", "property": "effective masses", "method": {"name": "r²SCAN+rVV10 without spin–orbit coupling or phonons, as the bare bands' conductivity masses, averaged over each edge's carriers at 300 K", "program": "The DFT code and BoltzTraP2 26.3.1", "known_error": "In our tests on two lead chalcogenides, of whose gaps spin–orbit coupling takes much, masses without it were about four times the measured ones or more."}, "notes": ["A carrier's mass is the harmonic mean over directions.", "The distance to the next band is the least at one k-point, among the states within 0.1 eV of the edge.", "Coordinates of k are in the reciprocal axes of the conventional cell.", "The remaining notes are on the crystal's structure and ground state.", "Nearly all the compounds of Po from which the hull is built are copies of like elements' compounds, so a missing competing phase is likelier than usual.", "Without spin–orbit coupling, the gap in r²SCAN+rVV10 of a compound of Pb, Bi or Po can be far wider than the real one, as it is in PbTe and Bi₂Te₃.", "With spin–orbit coupling a gap in r²SCAN+rVV10 is usually too narrow, so it needn't be nearer the real one than the gap without."], "caution": "Some of these results are doubtful; see the notes after them.", "structure": {"cell": {"a": 8.704, "c": 7.127}, "sites": [["K", "4a", 0, 0, 0.25], ["Ga", "4b", 0, 0.5, 0.25], ["Po", "8h", 0.1705, 0.6705, 0]], "relaxed_in": "r²SCAN+rVV10", "starting_structure": "a guess, made by putting other elements into another crystal's structure, with its cell estimated from like compounds, by learned potentials and a fit to DFT's volumes"}, "values": {"electron_mass_mₑ": 0.24, "electron_masses_by_direction_mₑ": {"in the ab plane": 0.24, "along c": 0.23}, "electron_density_of_states_mass_mₑ": 0.23, "effective_density_of_conduction_states_at_300_K_per_cm3": 2.8e+18, "conduction_bottom_at": "zone-boundary point k = (1, 0, 0)", "distance_to_the_next_conduction_band_eV": 2.04, "hole_mass_mₑ": 0.55, "hole_masses_by_direction_mₑ": {"in the ab plane": 0.47, "along c": 0.86}, "hole_density_of_states_mass_mₑ": 1.6, "effective_density_of_valence_states_at_300_K_per_cm3": 5.1e+19, "valence_top_at": "near k = (0.24, 0.24, 0)", "distance_to_the_next_valence_band_eV": 0.08}, "ground_state": {"method": "r²SCAN+rVV10", "program": "dft", "energy_above_hull_meV_per_atom": 0, "magnetic_order": "none"}, "notes_on_the_results": {"notes": ["Spin–orbit coupling, which is left out, takes much of HSE06's gap, so the real masses may be far from these, and even several times lighter.", "With spin–orbit coupling the valence top is at Γ, so the holes' masses may differ from these."]}, "run_times": {"this_property": ["r²SCAN+rVV10 single point with band energies, 2 runs (8 atoms, 5×5×5 k-mesh): 12 s (bands at 1 k-point) and 19 s (bands at 27 k-points) on 4 vCPUs (AMD EPYC).", "r²SCAN+rVV10 single point with band energies, 5 runs (8 atoms, 5×5×5 k-mesh): from 18 s (bands at 142 k-points) to 50 s (bands at 320 k-points) on 16 vCPUs (Intel Xeon), summing to 2.8 min.", "BoltzTraP2, band interpolation and Boltzmann transport (8 atoms, 4 bands, 625 irreducible k-points): 17 s on 4 vCPUs (AMD EPYC).", "Together these used 47 vCPU-minutes."]}}